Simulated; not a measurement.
{"material": "amorphous Si₆₂Ca₃₈ oxynitride with 22% N", "nominal_atomic_percent": {"Ca": 15.45, "N": 13.05, "O": 46.29, "Si": 25.21}, "how_its_cells_were_made": "The learned potential PET-MAD-S 1.6 cooled 6 melts of about 100 atoms (starting temperature 3800 to 4100 K) at 85 to 90 K/ps, with its pressure corrected to DFT's, to 45% of their starting temperature, and then to 300 K in a few ps. VASP, in r²SCAN+rVV10 without spin, then relaxed each glass's atoms and volume at 0 K. Springs kept the hot anions from pairing. So fast a quench leaves more disorder than a real glass has, and the composition may really crystallise or unmix.", "cell": "Number 1 of 6. One cell's values scatter about the glass's.", "atoms_in_the_cell": {"Ca": 16, "N": 14, "O": 47, "Si": 26}, "structure": {"method": "A learned potential's quench, last relaxed in r²SCAN+rVV10 by our DFT code.", "cubic_cell_side_angstrom": 11.048, "positions_angstrom": {"Ca": [[1.96, 10.2, 6.58], [7.65, 8.49, 3.12], [7.84, 2.77, 10.67], [6.61, 8.96, 10.0], [1.5, 3.75, 0.12], [3.78, 4.52, 2.68], [6.31, 5.73, 10.94], [5.25, 0.24, 1.28], [6.26, 5.74, 4.72], [9.01, 2.23, 2.87], [7.68, 1.35, 6.56], [1.74, 9.88, 10.06], [0.59, 6.94, 8.44], [1.23, 7.43, 1.43], [10.62, 3.16, 8.46], [9.48, 5.95, 5.02]], "N": [[9.54, 5.61, 7.86], [10.11, 4.39, 2.93], [2.52, 4.12, 6.6], [0.25, 0.8, 9.64], [8.61, 10.02, 5.94], [3.5, 5.91, 7.95], [0.63, 6.49, 3.79], [8.96, 9.17, 0.72], [2.35, 8.77, 4.68], [9.54, 0.62, 0.92], [9.57, 9.84, 3.33], [5.9, 1.61, 5.08], [3.05, 1.63, 5.28], [0.67, 9.92, 1.35]], "O": [[8.08, 4.55, 0.98], [3.75, 8.53, 7.65], [8.99, 10.52, 9.35], [9.29, 1.86, 5.04], [1.65, 6.74, 6.26], [1.62, 3.77, 4.06], [9.82, 6.61, 1.28], [6.18, 8.86, 6.65], [5.92, 8.75, 1.2], [5.78, 3.92, 3.53], [5.38, 10.41, 8.62], [5.13, 8.17, 3.61], [8.18, 8.11, 7.94], [4.95, 6.24, 1.65], [0.09, 10.95, 5.32], [2.47, 7.68, 9.77], [10.23, 2.98, 10.72], [5.89, 3.7, 10.27], [1.59, 5.11, 1.81], [1.25, 4.66, 9.03], [5.16, 7.38, 9.65], [7.05, 0.04, 10.91], [3.32, 8.35, 2.1], [0.6, 2.4, 6.16], [7.84, 7.47, 5.33], [6.84, 1.68, 2.45], [10.82, 8.38, 5.42], [4.08, 10.54, 3.53], [4.33, 10.64, 6.23], [7.79, 4.52, 5.97], [4.9, 1.68, 7.58], [3.96, 5.87, 5.0], [4.28, 1.92, 2.88], [0.28, 9.68, 8.08], [3.66, 3.45, 0.67], [3.42, 3.33, 9.17], [8.28, 3.09, 8.23], [7.11, 5.59, 8.42], [4.71, 1.4, 10.21], [9.96, 0.97, 7.4], [8.29, 7.07, 10.19], [1.83, 0.71, 3.11], [8.04, 6.21, 3.1], [0.97, 1.64, 1.02], [2.9, 0.13, 8.54], [10.91, 7.78, 10.37], [3.04, 10.98, 0.76]], "Si": [[4.35, 0.7, 8.8], [3.03, 5.77, 6.26], [10.5, 1.28, 5.87], [2.68, 4.44, 8.28], [4.6, 1.26, 6.02], [4.46, 3.04, 10.42], [5.83, 2.33, 3.55], [9.53, 7.68, 0.09], [1.16, 7.6, 4.89], [8.12, 4.55, 7.53], [0.66, 4.93, 3.16], [1.97, 3.01, 5.47], [1.68, 0.2, 1.55], [7.79, 8.66, 6.41], [8.38, 6.64, 8.57], [10.42, 10.91, 8.59], [8.58, 10.67, 10.95], [9.97, 9.76, 4.96], [10.11, 10.1, 1.79], [3.61, 8.96, 3.67], [4.92, 9.56, 7.27], [10.75, 1.48, 11.04], [8.98, 5.36, 2.07], [3.76, 7.34, 8.87], [3.29, 0.93, 3.71], [4.88, 7.78, 1.96]]}}, "density": {"method": "The volume that VASP's r²SCAN+rVV10 gave after the learned potential's quench.", "known_error": "It was 4% from the measured density (root mean square) in 45 oxide glasses and dense films.", "g_per_cm3": 2.86}, "thermal_conductivity": {"method": "Calculated by the harmonic theory of Allen and Feldman, in r²SCAN+rVV10 without spin, by our plane-wave PAW DFT code. That relaxed the cell's atoms again at its volume, to 0.003 eV/Å, and found its force constants by perturbation theory, at 500 eV and Γ. They were interpolated to 4×4×4 wavevectors, with the long-ranged forces of the Born charges. A mode's diffusivity sums its couplings to the others by the heat flux, and we gave that sum's delta function a Gaussian's standard deviation of 1.3 meV, which is four spacings of the lower half of the modes. The modes have Bose–Einstein statistics, and the structure is frozen at every temperature. Anharmonicity, the long free paths of sound waves, any electrons' heat and a film's interfaces are left out.", "known_error": "It usually reads low, and it failed its check on films. For about 55 bulk oxide glasses at room temperature, it gave a median 0.8 of the measured value, and 0.65 to 1.1 for eight in ten. About a quarter of those were measured as diffusivities, which we multiplied by our own heat capacities. For 19 oxide and nitride films the median was 0.8 too, but that range was 0.5 to 1.6, and it predicted the changes between one laboratory's films no better than assuming none. In–Zn and In–Ga–Zn oxides read 0.45 to 0.75, and no oxide of Hf or Zr could be checked. Other temperatures are nearly unchecked, and the cold values can be much lower still, as Si₃N₄'s was at 100 K.", "at_300_k_w_per_m_k": 0.896, "along_x_y_and_z_at_300_k_w_per_m_k": [0.826, 0.913, 0.949], "by_temperature_w_per_m_k": {"100 K": 0.477, "150 K": 0.649, "200 K": 0.761, "250 K": 0.839, "300 K": 0.896, "400 K": 0.972, "500 K": 1.02, "600 K": 1.05}}, "dielectric_response": {"method": "Perturbation theory in r²SCAN+rVV10 by our DFT code, on a shifted 2×2×2 mesh, with the ions' part from the harmonic modes at Γ. One soft mode can dominate that part in a cell.", "known_error": "These weren't themselves checked against measurements. In 356 oxide cells both constants were a median 2% above those of a method in VASP, whose static constant erred by about 25% against measured oxides. That one was 1.6 to 1.8 times too high for five of nine films with much La or Zr, and only 0.4 to 0.6 of the four highest measured constants, those of Nb₂O₅, SrTa₂O₆, LaLuO₃ and a bismuth borate.", "electronic_dielectric_constant": 2.95, "static_dielectric_constant": 8.71, "mean_born_charges_e": {"Ca": 2.4, "N": -2.17, "O": -1.85, "Si": 3.04}}, "run_times": ["r²SCAN+rVV10 relaxation, perturbation theory with a field and Allen–Feldman sums in our DFT code (103 atoms): 446 s on 16 vCPUs (AMD EPYC)."]}